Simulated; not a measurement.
{"formula": "C24H16HgMn2N4S6Sb2", "space_group": "P-1", "property": "altermagnetism and spin splitting", "method": {"name": "r²SCAN+rVV10", "program": "dft", "known_error": "Its classing of a given order agreed with a second analysis for all 137 antiferromagnets in our tests, so it is as sure as the calculated order and structure."}, "notes": ["These values belong to the calculated collinear order, which may well not be the real one, and another order would have others.", "The values leave out spin–orbit coupling.", "The remaining notes are on the crystal's structure and ground state.", "Without a U, the gap in r²SCAN+rVV10 of a compound with moments on an open d shell can be several times too narrow.", "r²SCAN+rVV10 can choose the wrong magnetic order, or give one to a crystal that really has none."], "values": {"is_altermagnet": false, "largest_spin_moment_within_a_sphere_μB": 4.14}, "structure": {"cell": {"a": 7.669, "b": 8.43, "c": 11.457, "alpha": 106.92, "beta": 93.15, "gamma": 101.51}, "sites": [["N", "2i", 0.2168, 0.5874, 0.7908], ["N", "2i", 0.4292, 0.7514, 0.6628], ["H", "2i", -0.0201, 0.171, 0.4275], ["H", "2i", 0.0956, 0.7055, 0.1437], ["H", "2i", 0.1136, 0.8462, 0.3676], ["H", "2i", 0.1241, 0.5746, 0.9525], ["H", "2i", 0.1594, 0.3294, 0.3098], ["H", "2i", 0.3871, 0.5863, 0.3065], ["H", "2i", 0.382, 0.0445, 0.3442], ["H", "2i", 0.4026, 0.1386, 0.5742], ["Mn", "2i", 0.4307, 0.8238, 0.8702], ["Hg", "1a", 0, 0, 0], ["C", "2i", 0.0112, 0.6463, 0.1992], ["C", "2i", 0.0219, 0.7241, 0.3236], ["C", "2i", 0.0731, 0.2911, 0.4751], ["C", "2i", 0.0855, 0.3566, 0.6055], ["C", "2i", 0.1101, 0.5101, 0.8545], ["C", "2i", 0.1721, 0.3788, 0.4094], ["C", "2i", 0.2047, 0.5138, 0.6682], ["C", "2i", 0.2943, 0.5372, 0.47], ["C", "2i", 0.3135, 0.6034, 0.5995], ["C", "2i", 0.3983, 0.6336, 0.4062], ["C", "2i", 0.4738, 0.1615, 0.3997], ["C", "2i", 0.4863, 0.215, 0.5282], ["Sb", "2i", 0.3827, 0.2472, 0.8773], ["S", "2i", 0.1488, 0.9702, 0.822], ["S", "2i", 0.341, 0.3448, 0.0891], ["S", "2i", 0.3697, 0.8864, 0.0942]], "relaxed_in": "r²SCAN+rVV10", "starting_structure": "a measured one from the Crystallography Open Database"}, "ground_state": {"method": "r²SCAN+rVV10", "program": "dft", "energy_above_hull_meV_per_atom": 160, "magnetic_order": "antiferromagnetic"}, "notes_on_the_results": {"notes": ["In the calculated order, spins are opposed in all of the Mn–Mn pairs at 3.47 Å. The real crystal's pattern can be another.", "It isn't an altermagnet, since a translation takes one spin's atoms to the other's, which makes the two spins' bands the same at every k-point. None of the orders that were searched is one."]}}